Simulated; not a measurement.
{"formula": "LaY3Bi4", "space_group": "Cmmm", "property": "band gap", "method": {"name": "HSE06, without phonons or spin–orbit coupling, but for the values that name the coupling", "program": "dft", "known_error": "In our tests HSE06 closed several narrow gaps, of up to 0.3 eV, and an optical one of 0.75 eV. A zero can also be false where the real crystal has a lower symmetry."}, "values": {"band_gap_eV": 0.0, "band_gap_with_spin_orbit_eV": 0.0}, "structure": {"cell": {"a": 9.017, "b": 12.757, "c": 4.514}, "sites": [["La", "2a", 0, 0, 0], ["Y", "2b", 0.5, 0, 0], ["Y", "4f", 0.25, 0.25, 0.5], ["Bi", "4h", 0.2586, 0, 0.5], ["Bi", "4i", 0, 0.2544, 0]], "relaxed_in": "r²SCAN+rVV10", "starting_structure": "a calculated one from the Alexandria database"}, "ground_state": {"method": "r²SCAN+rVV10", "program": "dft", "energy_above_hull_meV_per_atom": 11, "band_gap_eV": 0.0, "band_gap_with_spin_orbit_eV": 0.0, "magnetic_order": "none"}, "notes_on_the_results": {"notes": ["When HSE06 is made self-consistent with spin–orbit coupling, any gap is still under 0.05 eV.", "The remaining notes are on the crystal's structure and ground state.", "Spin–orbit coupling takes the ground state's density of states at the Fermi level from 0.11 to 0.15 per eV per atom."]}, "run_times": {"this_property": ["HSE06 single point with band energies (8 atoms, 54 k-points, bands at 3 k-points): 18 s on 16 vCPUs (AMD EPYC).", "HSE06+SOC single point (8 atoms, 54 k-points): 2.1 min on 16 vCPUs (AMD EPYC).", "Together these used 38 vCPU-minutes."]}}